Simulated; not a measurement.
{"formula": "LiPr2RuO6", "space_group": "P2_1/c", "property": "magnetic ground state among collinear orders", "method": {"name": "r²SCAN", "program": "our DFT code", "known_error": "On insulators without a U in our tests, it told rightly whether a magnet has a net moment or is an antiferromagnet in 124 of 135, missed measured ordered moments by 0.4 μB on average, and gave an order to 9 of 22 that really have none. Its competing phases and elements may have used any of our builds. Put on one zero, their energies agreed within 0.13 meV per atom in nine of ten, but about one magnetic run in fifty ended in another state."}, "notes": ["The moments are spins alone, and a site's is that within a sphere whose radius is about 0.4 of its atom's shortest bond. That holds only a third to three quarters of a 4d or 5d ion's spin.", "A label such as O1 counts that element's sites, in the structure's order.", "Pr is calculated as trivalent, with its 4f electrons held in the core, so their moment and levels are left out. Its PAW file is pslibrary's, regenerated with an added f projector that was set by agreement with VASP.", "Pr's filled 4f level can really lie above the anions' bands, and narrow the gap greatly."], "caution": "Some of these results are doubtful; see the notes after them.", "values": {"magnetic_order_without_4f_moments": "antiferromagnetic", "kind_of_order_is_decided_in_this_method": true, "net_moment_without_4f_moments_μB_per_formula_unit": 0.0, "site_moments_without_4f_moments_μB": {"Ru": [1.56, -1.56], "O1": [0.12, -0.12], "O2": [0.11, -0.11], "O3": [0.12, -0.12]}, "list_of_orders": [{"order": "the ground state's order (spins opposed in all of the Ru–Ru pairs at 5.47 Å, half at 5.53 Å and all at 5.72 Å)", "energy_meV_per_magnetic_atom": -17.2}, {"order": "spins opposed in none of the Ru–Ru pairs at 5.47 Å, all at 5.53 Å and none at 5.72 Å", "energy_meV_per_magnetic_atom": -16.1}, {"order": "spins opposed in none of the Ru–Ru pairs at 5.47 Å, half at 5.53 Å and all at 5.72 Å", "energy_meV_per_magnetic_atom": -15.9}, {"order": "spins opposed in all of the Ru–Ru pairs at 5.47 Å, none at 5.53 Å and none at 5.72 Å", "energy_meV_per_magnetic_atom": -12.1}, {"order": "parallel spins", "energy_meV_per_magnetic_atom": 0}]}, "structure": {"cell": {"a": 5.473, "b": 5.721, "c": 9.477, "beta": 124.96}, "sites": [["Li", "2a", 0, 0, 0], ["Pr", "4e", 0.2356, 0.0617, 0.749], ["Ru", "2d", 0.5, 0, 0.5], ["O", "4e", 0.1684, 0.1918, 0.4564], ["O", "4e", 0.2638, 0.716, 0.4531], ["O", "4e", 0.3429, 0.0232, 0.257]], "relaxed_in": "r²SCAN", "starting_structure": "a calculated one from the Materials Project"}, "ground_state": {"method": "r²SCAN", "program": "our DFT code", "energy_above_hull_meV_per_atom": 0}, "notes_on_the_results": {"notes": ["By their coarse meshes of k-points, the list's energies can be several meV off.", "Spins are opposed in all of the Ru–Ru pairs at 5.47 Å and in half at 5.53 Å. The spins form alternating (1 1 −1) layers, 4.0 Å apart.", "This is the lowest state found from nine collinear starts. The list's distances and energies, per Ru, are from rougher runs with fewer k-points, on the structure relaxed from parallel spins. With the full k-points, and relaxed only where that promised a gain, this state lies 17.0 meV per Ru below parallel spins. Relaxing this order promised next to no gain, so its structure is the one to which the parallel start relaxed. The list leaves out further states, from −10.1 up.", "Without a U, the gap in r²SCAN of a compound with moments on an open d shell can be several times too narrow.", "The ground state leaves out spin–orbit coupling, which is strong on Ru, and can change or remove the moments, and with them the order and any gap."]}}